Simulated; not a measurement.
{"formula": "V2CSe", "space_group": "P6_3/mmc", "property": "magnetic ground state among collinear orders", "method": {"name": "r²SCAN", "program": "dft", "known_error": "On metals of V to Ni other than oxides and halides in our tests, it told rightly whether a magnet has a net moment or is an antiferromagnet in 82 of 96, made strong magnets' net moments 14% too large on average, and gave moments to 13 of 22 that have no magnetic order. Its competing phases and elements may have used any of our builds. Put on one zero, their energies agreed within 0.13 meV per atom in nine of ten, but about one magnetic run in fifty ended in another state."}, "notes": ["The moments are spins alone, and a site's is that within a sphere whose radius is about 0.4 of its atom's shortest bond.", "Plain r²SCAN's moments in the antiferromagnetic metals that we tested were about right where the measured ones are large, but 1 to 2 μB too high where those are about 2 μB or less. Plain r²SCAN also gives moments, small or large, to many metals that have no magnetic order."], "caution": "Some of these results are doubtful; see the notes after them.", "structure": {"cell": {"a": 3.191, "c": 11.131}, "sites": [["V", "4f", "1/3", "2/3", 0.586], ["C", "2a", 0, 0, 0], ["Se", "2c", "1/3", "2/3", 0.25]], "relaxed_in": "r²SCAN", "starting_structure": "a calculated one from the Alexandria database"}, "values": {"magnetic_order": "antiferromagnetic", "kind_of_order_is_decided_in_this_method": false, "net_moment_μB_per_formula_unit": 0.0, "site_moments_μB": {"V": [0.49, -0.49]}, "list_of_orders": [{"order": "the ground state's order (spins opposed in all of the V–V pairs at 2.62 Å)", "energy_meV_per_magnetic_atom": -0.9}, {"order": "no moments", "energy_meV_per_magnetic_atom": 0}]}, "ground_state": {"method": "r²SCAN", "program": "dft", "energy_above_hull_meV_per_atom": 186}, "notes_on_the_results": {"notes": ["By their coarse meshes of k-points, the list's energies can be several meV off.", "The magnetic order is undecided, since the lowest states are too close to rank with confidence. The values are for one of them. Spins are opposed in all of the V–V pairs at 2.66 Å and in none at 3.19 Å. The spins form (001) layers 1.9 to 3.6 Å apart, two up and two down. DFT often gives a metal weak moments that the real one lacks, so this one's may not be real.", "This is the lowest state found from 11 collinear starts. The list's distances and energies, per V, are from rougher runs with fewer k-points, on the structure relaxed from parallel spins. With the two compared states relaxed and with the full k-points, this state lies 3.1 meV per V below the state without moments."]}}